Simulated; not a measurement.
{"series": "Ir adatoms on metals' bcc (100) faces", "what_changes": "the substrate's metal", "about": "These values are gathered from the members' own records, and the series may have further members that aren't given here. A pair of members is compared in the methods that have both. The methods disagree on it if two put it in opposite orders, each by more than any stated margin, and it's otherwise too close to tell if one is within that margin. Signs are counted likewise. A percentage is null where the mean size is within the margin. Agreement between methods doesn't show that they're right.", "quantities": [{"quantity": "barrier for exchange with a surface atom, in eV", "methods_and_checks": ["Plane-wave PAW in the DFT code. Sites and paths were searched on a learned potential that was corrected to each member's first method, and were converged in every semilocal one, while any hybrid's values are single points. In an exchange the adatom takes a surface atom's place, and that atom becomes the adatom. On flat faces, mostly of metals, r²SCAN+rVV10's barriers have a median error of 26% against 87 measurements, which misses our mark of 20%."], "members": [{"member": "Fe(100)", "RPBE": 0.98, "r²SCAN+rVV10": 1.197}, {"member": "Nb(100)", "note": "Its own record lists a doubt.", "r²SCAN+rVV10": 1.464, "PBEsol": 1.405, "RPBE": 1.507}, {"member": "Mo(100)", "note": "Its own record lists a doubt.", "PBEsol": 1.03, "r²SCAN+rVV10": 1.099, "RPBE": 1.029}, {"member": "Ta(100)", "r²SCAN+rVV10": 2.033, "PBEsol": 1.961, "RPBE": 2.023}, {"member": "W(100)", "note": "Its own record lists a doubt.", "r²SCAN+rVV10": 1.566, "PBEsol": 1.48, "RPBE": 1.48}], "agreement": {"margin": 0.02, "r²SCAN+rVV10 against RPBE": {"on_each_member's_sign": {"agree": 5, "disagree": 0}, "on_each_pair's_order": {"agree": 8, "disagree": 2}, "mean_difference": 0.068, "mean_absolute_difference_as_percent_of_the_mean_size": 6.1, "mean_absolute_difference_in_changes_between_members_as_percent_of_their_mean_size": 23.2}, "PBEsol against RPBE": {"on_each_member's_sign": {"agree": 4, "disagree": 0}, "on_each_pair's_order": {"agree": 5, "disagree": 1}, "mean_difference": -0.0407, "mean_absolute_difference_as_percent_of_the_mean_size": 2.7, "mean_absolute_difference_in_changes_between_members_as_percent_of_their_mean_size": 12.3}}}, {"quantity": "adsorption energy, in eV", "methods_and_checks": ["Plane-wave PAW in the DFT code. Sites and paths were searched on a learned potential that was corrected to each member's first method, and were converged in every semilocal one, while any hybrid's values are single points. An adsorption energy is from the clean slab and the free atom, and is negative where the atom binds. Against 26 measured adsorption energies of metal atoms, nearly all on metals, r²SCAN+rVV10's median error is 26% (0.53 eV; always guessing the measured median gives 15%), and it binds too strongly in 21. That misses our mark of 10%."], "members": [{"member": "Fe(100)", "RPBE": -6.368, "r²SCAN+rVV10": -7.246}, {"member": "Nb(100)", "note": "Its own record lists a doubt.", "r²SCAN+rVV10": -8.737, "PBEsol": -9.438, "RPBE": -7.88}, {"member": "Mo(100)", "note": "Its own record lists a doubt.", "PBEsol": -8.651, "r²SCAN+rVV10": -7.807, "RPBE": -6.956}, {"member": "Ta(100)", "r²SCAN+rVV10": -9.084, "PBEsol": -9.744, "RPBE": -8.188}, {"member": "W(100)", "note": "Its own record lists a doubt.", "r²SCAN+rVV10": -8.213, "PBEsol": -9.048, "RPBE": -7.35}], "agreement": {"margin": 0.02, "all methods": {"on_each_member's_sign": {"agree": 5, "disagree": 0}, "on_each_pair's_order": {"agree": 10, "disagree": 0}}, "r²SCAN+rVV10 against RPBE": {"on_each_member's_sign": {"agree": 5, "disagree": 0}, "on_each_pair's_order": {"agree": 10, "disagree": 0}, "mean_difference": -0.869, "mean_absolute_difference_as_percent_of_the_mean_size": 11.8, "mean_absolute_difference_in_changes_between_members_as_percent_of_their_mean_size": 2.4}, "PBEsol against RPBE": {"on_each_member's_sign": {"agree": 4, "disagree": 0}, "on_each_pair's_order": {"agree": 6, "disagree": 0}, "mean_difference": -1.63, "mean_absolute_difference_as_percent_of_the_mean_size": 21.4, "mean_absolute_difference_in_changes_between_members_as_percent_of_their_mean_size": 13.3}}}, {"quantity": "barrier for hopping, in the easiest direction, in eV", "methods_and_checks": ["Plane-wave PAW in the DFT code. Sites and paths were searched on a learned potential that was corrected to each member's first method, and were converged in every semilocal one, while any hybrid's values are single points. A barrier for hopping is the highest saddle on the lowest route that was found from the adatom's lowest site to a copy of it, less that site's energy. On flat faces, mostly of metals, r²SCAN+rVV10's barriers have a median error of 26% against 87 measurements, which misses our mark of 20%."], "members": [{"member": "Nb(100)", "note": "Its own record lists a doubt.", "r²SCAN+rVV10": 1.468, "PBEsol": 1.475, "RPBE": 1.53}, {"member": "Mo(100)", "note": "Its own record lists a doubt.", "PBEsol": 1.423, "r²SCAN+rVV10": 1.284, "RPBE": 1.039}, {"member": "Ta(100)", "r²SCAN+rVV10": 2.072, "PBEsol": 2.006, "RPBE": 2.042}, {"member": "W(100)", "note": "Its own record lists a doubt.", "r²SCAN+rVV10": 1.395, "PBEsol": 1.551, "RPBE": 1.161}], "agreement": {"margin": 0.02, "all methods": {"on_each_member's_sign": {"agree": 4, "disagree": 0}, "on_each_pair's_order": {"agree": 5, "disagree": 1}}, "PBEsol against r²SCAN+rVV10": {"on_each_member's_sign": {"agree": 4, "disagree": 0}, "on_each_pair's_order": {"agree": 5, "disagree": 1}, "mean_difference": 0.059, "mean_absolute_difference_as_percent_of_the_mean_size": 5.9, "mean_absolute_difference_in_changes_between_members_as_percent_of_their_mean_size": 32.7}, "RPBE against r²SCAN+rVV10": {"on_each_member's_sign": {"agree": 4, "disagree": 0}, "on_each_pair's_order": {"agree": 6, "disagree": 0}, "mean_difference": -0.112, "mean_absolute_difference_as_percent_of_the_mean_size": 9.2, "mean_absolute_difference_in_changes_between_members_as_percent_of_their_mean_size": 46.2}}}]}